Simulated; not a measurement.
{"fragment": "CH3F", "formula": "CH3F", "face": "tetragonal MoSi₂(110)", "about": "Part of a network of reactions for the thermal atomic layer deposition of MoSi2 on itself. The slab was cut from the crystal at rev-vdW-DF2's lattice (a = 3.215, c = 7.867 Å), and is 6.8 Å thick, with its lowest 50% of atoms held and Mo and Si outermost. In rev-vdW-DF2 its surface energy is 8% above that of the lowest face that was tried, (112), at chemical potentials midway between those of the film's equilibria with its two neighbouring solids. In rev-vdW-DF2's tests of this slab with Cl, CO and an adatom, a finer k-mesh than the energies' moved an energy of adsorption by up to 0.005 eV (0.2%), a wider cell (where the site was the same) by 0.007 eV (0.3%), and more held layers by 0.04 eV (2.1%), where the percentages are of those energies' mean size. The film is taken to be this form of the crystal, though it may grow in another, or be amorphous.", "method": "Plane-wave PAW DFT. rev-vdW-DF2 made the structures and vibrations, from starts that learned potentials proposed, and r²SCAN+rVV10, optB88-vdW and RPBE are single points on those structures. optB88-vdW is close kin to rev-vdW-DF2, so their agreement shows little, and RPBE has no dispersion, so it binds large fragments too weakly. A star marks what is adsorbed. Each fragment is alone in its cell on a clean face, where a film that grows is crowded and rough. Energies are electronic, with no zero-point energy unless they say so. The slab is Mo28Si56, with its lowest 42 atoms held, in a cell of 1.25 nm² by 25 Å, with a dipole correction. Its k-mesh is 2×2 shifted for structures and 3×3 for energies, which are extrapolated from a Gaussian smearing of 0.2 eV. Each energy had a search for lower electronic states. rev-vdW-DF2's also tested for a magnet, and the other methods have spin only where it found one. Free molecules and solids were relaxed in rev-vdW-DF2 too, in cells and meshes of their own, and each method has one cutoff for them and the slab. Atoms count as bonded within 1.22 times the sum of their covalent radii plus 0.1 Å, and hollows of different stacking aren't told apart. Wavenumbers are with the slab held still, so by the reduced mass the stretch of a bond to one of its atoms is too low, by up to about half where that atom is much the lighter.", "search": "The learned potential PET-MAD relaxed 40 starts, which were made by docking it at random sites. It then tried 16 changes to the lowest. Another learned potential relaxed 96 more starts. DFT relaxed 5 of the proposed structures.", "known_errors": ["Against 9 binding energies of H, O and small molecules on Ru, Rh and Ir, derived from measurements, the mean absolute error was 0.33 eV (29% of the mean size) in rev-vdW-DF2, 0.49 (43%) in r²SCAN+rVV10, 0.33 (29%) in optB88-vdW and 0.29 (25%) in RPBE. In rev-vdW-DF2, all of them were too strong. RPBE's error is mostly that of NH₃ and two alkanes, which it binds too weakly or not at all. In rev-vdW-DF2, 7 differences between them of over 0.2 eV (0.61 on average) were 25% off, and 100% had the right sign. So rev-vdW-DF2 missed our pass mark (0.2 eV and 25%, with differences under 50% off and 85% right in sign). Trends between faces are barely tested. No measured case had a halogen, a precursor or a large ligand, or was on Mo or a compound.", "A random 75 early fragments were searched again, about three times as hard and from another seed. In rev-vdW-DF2 that found a state over 0.1 eV lower (3% of a mean formation energy) in 6 of them, by at most 0.8 eV. The larger ones among them had had about 50 to 65 starts on PET-MAD, where later ones have 112."], "adsorption_energy_eV": {"reaction": "CH3F(g) → CH3F*", "rev-vdW-DF2": -0.42, "r²SCAN+rVV10": -0.51, "optB88-vdW": -0.46, "RPBE": 0.04, "range": "0.55 eV, 154% of their mean size (0.09 eV without RPBE)", "signs": "differ, but only by RPBE's"}, "formation_energy_eV": {"reaction": "CH4(g) + HF(g) → CH3F* + H2(g)", "rev-vdW-DF2": 0.69, "r²SCAN+rVV10": 0.69, "optB88-vdW": 0.61, "RPBE": 1.25, "range": "0.64 eV, 79% of their mean size (0.08 eV without RPBE)", "signs": "agree"}, "desorption": {"about": "Whole, by detailed balance with an ideal gas, assuming that every collision sticks with no barrier, on 15 sites a nm². It may react sooner. The adsorbate's atoms vibrate harmonically on a rigid slab, with imaginary modes and those under 50 cm⁻¹ raised to that, which understates the entropy of what is loosely bound.", "°C": [200, 300, 400], "rev-vdW-DF2_zero_point_change_on_adsorbing_eV": 0.03, "free_energy_of_adsorption_at_10_Pa_eV": {"rev-vdW-DF2": [0.65, 0.86, 1.07], "r²SCAN+rVV10": [0.56, 0.76, 0.97], "optB88-vdW": [0.61, 0.82, 1.02]}, "log10_rate_constant_per_s": {"rev-vdW-DF2": [11.1, 11.7, 12.0], "r²SCAN+rVV10": [10.1, 10.8, 11.3], "optB88-vdW": [10.6, 11.3, 11.7], "range": [1.0, 0.9, 0.7]}, "unbound_at_this_structure_or_too_weakly_bound_for_a_rate_in": ["RPBE"]}, "in_rev-vdW-DF2": {"bonded": "F to 1 Mo", "bonds_to_the_slab_Å": {"F5–Mo(s)": [2.43]}, "own_bonds_Å": {"C1–H2": 1.1, "C1–H3": 1.1, "C1–H4": 1.1, "C1–F5": 1.43}, "bader_charge_e": -0.03, "bader_charges_e": {"C1": 0.49, "H2": 0.05, "H3": 0.05, "H4": 0.05, "F5": -0.66}, "work_function_eV": {"clean": 4.45, "with_it": 3.9}, "d_band_centre_of_the_bonded_atoms_when_clean_eV": -0.11, "largest_move_of_a_slab_atom_Å": 0.04, "wavenumbers_cm-1": "24i 66 79 125 131 183 924 1136 1144 1412 1427 1427 2956 3050 3067", "structure_Å": "C1 0.00 0.00 3.24; H2 -0.37 0.16 4.26; H3 0.86 0.64 3.02; H4 0.23 -1.06 3.05; F5 -1.06 0.37 2.36; Mo(s) -0.92 0.33 -0.07"}, "run_times": ["a search for a fragment's poses with the learned potential PET-MAD (89 atoms): 202 s on 16 vCPUs (Intel Xeon).", "relaxations with a learned potential, and not DFT (89 atoms): 11 s on one shared H100.", "rev-vdW-DF2 relaxation of a slab, 6 runs (84 to 89 atoms): 23 to 364 s each on 16 vCPUs (AMD EPYC, Intel Xeon).", "rev-vdW-DF2 single point on a slab, with a search for lower electronic states, 3 runs (84 to 89 atoms): 23 to 378 s each on 16 vCPUs (AMD EPYC, Intel Xeon).", "r²SCAN+rVV10 single point on a slab, with a search for lower electronic states, 2 runs (84 to 89 atoms): 89 to 261 s each on 16 vCPUs (AMD EPYC, Intel Xeon).", "optB88-vdW single point on a slab, with a search for lower electronic states, 2 runs (84 to 89 atoms): 34 to 53 s each on 16 vCPUs (AMD EPYC).", "RPBE single point on a slab, with a search for lower electronic states, 2 runs (84 to 89 atoms): 37 to 63 s each on 16 vCPUs (AMD EPYC, Intel Xeon).", "rev-vdW-DF2 force constants of an adsorbate by finite differences in the DFT code (89 atoms): 534 s on 16 vCPUs (AMD EPYC)."]}